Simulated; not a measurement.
{"film": "amorphous InGaZnO₄", "defect": "one H in an oxygen vacancy", "method": "Plane-wave PAW DFT in VASP 6.6.1, with the potentials In_d, Ga_d_GW, Zn, O and H, at 450 eV, in a periodic amorphous cell of about 72 metal atoms, made self-consistent at the one k-point (¼, ¼, ¼). Each run begins with a rough one in PBEsol, which in a charged cell gives a BRMIX warning, as it starts from neutral atoms. Every run is a single point at a structure that r²SCAN relaxed in our DFT code, in a cell that a learned potential had quenched. A defect's structure is a minimum from a search about one site. It needn't be the lowest there, nor its charge the stable one. The cell has one defect for about 100 O, and a uniform background cancels any charge. Its O are matched to the perfect film's by the least movement, which also names any vacant site, and a distance from the defect is from the nearest of that site and its H. r²SCAN and LAK are meta-GGAs, and HSE06 is a screened hybrid. A hyperfine coupling, as ESR or ENDOR sees it, is between the cell's one unpaired electron and a nucleus, with the atoms at rest, scalar relativity and no spin–orbit coupling. It has an isotropic (Fermi contact) part and a dipolar one, and its principal values include both. The core's polarisation is included for O, and left out for the metals. The nuclear g-factors are 5.586 for ¹H, −0.758 for ¹⁷O, 1.231 for ¹¹⁵In, 1.344 for ⁶⁹Ga and 0.350 for ⁶⁷Zn, from PySCF's table. An atom's spin is that within its own sphere, so the atoms' spins add up to less than one, and H's small sphere holds only about 37% of a neutral H atom's. The spread is the share of the atoms over which the spin lies, by the participation ratio of their spins' sizes. The pattern's standard deviation is that in field of all the ESR lines together, resolved splittings included, from the couplings of all the cell's In, Ga and H, taken as those isotopes, over all directions, at a g of 2 and in a much greater field. It isn't one line's width, and where one nucleus gives most of it, ESR may see separate lines. In, Ga and Zn count as bonded to O within 2.65, 2.35 and 2.5 Å, and to H within 2.45, 2.2 and 2.25, and H to O within 1.3.", "film's_making": "The film is modelled by 8 cubic, periodic and stoichiometric cells of 168 atoms, with no surface and no hydrogen of their own. A learned potential cooled each from a melt, at 10 K/ps from 1,900 to 700 K, at no pressure. r²SCAN relaxed the cells to zero pressure, though a cube keeps a shear stress of about 1 GPa, and aged them: it put a vacancy (neutral, and +2) or a proton at each O, or a hydride beside each metal atom, relaxed, undid that and relaxed again, and kept any form that was over 0.04 eV lower with no O–O or metal–metal bond. A wider search can still find lower ones. A sputtered or ALD film isn't made so, and its structure may differ.", "known_errors": "Such a form is almost never the stable one, and many sites have none. Of about 2,100, 99% lay over the mean of the two neighbouring charges in HSE06, and a neutral H atom by 1.7 to 3.2 eV. In eight small radicals in r²SCAN, each element's largest principal values were on average within 3% of those of PySCF with all electrons. In another, whose spin lies in a p orbital of O, r²SCAN's isotropic part there was 50% too large, and HSE06's 4%. At a Zn with spin in its d shell, the core's term that is left out can exceed the isotropic coupling. In six defects' cells in r²SCAN, four k-points moved the largest isotropic coupling by at most 3%, though in three the gap closed, so a larger cell, which wasn't tried, might not hold the electron so. LAK's and HSE06's values are at r²SCAN's structure, and would differ at their own. No second code has repeated a film.", "lab_check": "Against the largest principal values at ten nuclei, of interstitial Zn in ZnSe, H in CaF₂, muonium in MgO and the radicals ZnH, GaO and InO, HSE06's median miss was 5%, with eight within 30%, which passes our bars of 15% and three quarters. r²SCAN's was 5%, and LAK's 6%. But the only Ga and In among them, in GaO and InO, were 46 and 68% too small in HSE06, 30 and 44% in r²SCAN, and 10 and 12% in LAK. We found no measured coupling of a vacancy, or in a film.", "series": "Hyperfine couplings: single H atoms in oxygen vacancies in amorphous InGaZnO₄", "cell": {"name": "cell 7, site 153", "atoms_with_no_defect": "In24 Ga24 Zn24 O96", "side_Å": 12.85, "film's_density_g/cm³": 5.84}, "charge": "0", "hydrogen_is": "H on metal", "metals_about_the_vacant_site_in_the_perfect_film": "InGaZn", "atoms_within_4_Å_of_the_defect_or_described_below,_by_their_numbers_in_this_cell,_xyz_in_Å": "the vacant site: 0.58 -0.01 0.29; H 167: 0.00 0.00 0.00; Ga 34: -0.29 1.54 0.30; Zn 62: 0.35 -0.76 -1.64; O 112: 1.84 -1.61 -0.51; In 3: 0.54 -2.18 1.46; O 91: 1.22 2.53 -0.14; O 100: 1.58 1.06 2.55; Zn 71: 2.54 1.70 1.05; O 74: -1.44 -1.14 2.05; O 81: -1.57 2.09 -0.89; O 160: -1.20 2.00 1.80; O 138: -1.23 -0.03 -2.74; Zn 70: 3.44 -0.73 -1.06; O 128: 1.67 0.55 -2.74; Ga 30: -2.52 -1.94 0.71; O 86: -3.24 -0.54 -0.26; O 148: -0.02 -2.55 -2.26; O 130: 3.92 0.78 0.10; Ga 35: -2.77 0.91 -1.93; O 97: 2.37 -1.99 2.55; Zn 65: 1.85 2.43 -2.02; Zn 50: 2.82 -0.17 3.38; In 22: -2.32 0.70 3.03; In 2: -1.52 -4.95 3.46; O 132: -0.20 -3.22 3.20", "about_this_form": ["In r²SCAN this form's highest filled level lies over the conduction edge or within 0.3 eV of it, so in a larger cell the band may take its electrons."], "electrons": "one more than O²⁻, OH⁻, H⁻ and H₂ need", "spin's_spread": {"r²SCAN": 0.04, "LAK": 0.037, "HSE06": 0.031}, "atom_with_the_most_spin_in_its_sphere": {"r²SCAN": "In 3", "LAK": "In 3", "HSE06": "In 3"}, "nuclei,_which_are_any_H_and_the_atoms_with_the_most_spin_or_contact_density": [{"nucleus": "¹H of atom 167", "neighbours_(and_how_many_O_each_metal_has)": "Ga at 1.59 Å (3 O), Zn at 1.84 Å (4 O); nearest O at 2.50 and 2.75 Å", "spin_in_s,_p_and_d": {"r²SCAN": "0.004 0.001 0.000", "LAK": "0.003 0.001 0.000", "HSE06": "0.003 0.001 0.000"}, "isotropic_coupling_MHz": {"r²SCAN": 15.1, "LAK": 13.1, "HSE06": 11.6}, "principal_values_MHz": {"r²SCAN": [12.0, 12.8, 20.5], "LAK": [9.8, 10.7, 18.7], "HSE06": [8.1, 8.9, 17.8]}}, {"nucleus": "¹¹⁵In of atom 3", "neighbours": "O at 2.14, 2.16, 2.31 and 2.43 Å; nearest metal Zn at 3.01 Å", "from_the_defect_Å": 2.47, "in_the_perfect_film": "O at 2.08, 2.10, 2.12, 2.17 and 2.21 Å; nearest metal Ga at 3.03 Å", "moved_from_there_Å": 0.7, "spin_in_s,_p_and_d": {"r²SCAN": "0.178 0.056 0.004", "LAK": "0.192 0.062 0.001", "HSE06": "0.217 0.055 0.007"}, "isotropic_coupling_MHz": {"r²SCAN": 5720, "LAK": 5957, "HSE06": 6299}, "principal_values_MHz": {"r²SCAN": [5664, 5666, 5831], "LAK": [5893, 5895, 6083], "HSE06": [6237, 6238, 6420]}}, {"nucleus": "¹⁷O of atom 132", "neighbours_(and_how_many_O_each_metal_has)": "Ga at 1.91 Å (5 O), In at 2.16 Å (4 O), In at 2.20 Å (5 O)", "from_the_defect_Å": 4.4, "in_the_perfect_film": "Ga at 1.91 Å (5 O), Zn at 2.11 Å (5 O), In at 2.21 Å (5 O), In at 2.60 Å (5 O)", "moved_from_there_Å": 0.48, "spin_in_s,_p_and_d": {"r²SCAN": "0.006 0.067 0.000", "LAK": "0.006 0.067 0.000", "HSE06": "0.007 0.069 0.000"}, "isotropic_coupling_MHz": {"r²SCAN": -53.6, "LAK": -55.7, "HSE06": -56.2}, "principal_values_MHz": {"r²SCAN": [-40.3, -40.8, -79.7], "LAK": [-43.2, -43.8, -79.9], "HSE06": [-42.2, -42.6, -83.8]}}, {"nucleus": "¹⁷O of atom 74", "neighbours_(and_how_many_O_each_metal_has)": "Ga at 1.89 Å (4 O), Ga at 2.08 Å (5 O), In at 2.27 Å (6 O), In at 2.31 Å (4 O)", "from_the_defect_Å": 2.75, "in_the_perfect_film": "Ga at 1.96 Å (5 O), Ga at 2.07 Å (5 O), In at 2.17 Å (6 O), In at 2.17 Å (5 O)", "moved_from_there_Å": 0.23, "spin_in_s,_p_and_d": {"r²SCAN": "0.009 0.045 0.000", "LAK": "0.009 0.050 0.000", "HSE06": "0.010 0.047 0.000"}, "isotropic_coupling_MHz": {"r²SCAN": -81, "LAK": -83, "HSE06": -86}, "principal_values_MHz": {"r²SCAN": [-72, -72, -99], "LAK": [-74, -74, -102], "HSE06": [-76, -76, -107]}}, {"nucleus": "⁶⁷Zn of atom 70", "neighbours": "O at 1.87, 1.90, 1.96 and 2.32 Å; nearest metal Ga at 3.08 Å", "from_the_defect_Å": 3.24, "in_the_perfect_film": "O at 1.88, 1.91, 1.97 and 2.12 Å; nearest metal Ga at 2.91 Å", "moved_from_there_Å": 0.67, "spin_in_s,_p_and_d": {"r²SCAN": "0.006 0.005 0.002", "LAK": "0.006 0.005 0.002", "HSE06": "0.006 0.005 0.001"}, "isotropic_coupling_MHz": {"r²SCAN": 27.9, "LAK": 26.6, "HSE06": 26.8}, "principal_values_MHz": {"r²SCAN": [26.6, 27.3, 29.8], "LAK": [25.3, 26.0, 28.6], "HSE06": [25.6, 26.1, 28.7]}}, {"nucleus": "¹¹⁵In of atom 22", "neighbours": "O at 2.10, 2.15, 2.17, 2.25, 2.27 and 2.54 Å; nearest metal Ga at 3.00 Å", "from_the_defect_Å": 3.88, "in_the_perfect_film": "O at 2.12, 2.17, 2.17, 2.18, 2.25 and 2.59 Å; nearest metal Ga at 3.02 Å", "moved_from_there_Å": 0.08, "spin_in_s,_p_and_d": {"r²SCAN": "0.007 0.003 0.001", "LAK": "0.006 0.003 0.001", "HSE06": "0.006 0.003 0.001"}, "isotropic_coupling_MHz": {"r²SCAN": 215, "LAK": 178, "HSE06": 174}, "principal_values_MHz": {"r²SCAN": [211, 212, 223], "LAK": [174, 175, 186], "HSE06": [169, 170, 182]}}, {"nucleus": "¹¹⁵In of atom 2", "neighbours": "O at 2.09, 2.12, 2.19, 2.20 and 2.20 Å; nearest metal Ga at 2.92 Å", "from_the_defect_Å": 6.23, "in_the_perfect_film": "O at 2.04, 2.11, 2.11, 2.19 and 2.60 Å; nearest metal Ga at 2.95 Å", "moved_from_there_Å": 0.05, "spin_in_s,_p_and_d": {"r²SCAN": "0.003 -0.001 0.000", "LAK": "0.003 -0.001 0.000", "HSE06": "0.003 0.000 0.000"}, "isotropic_coupling_MHz": {"r²SCAN": 109, "LAK": 80, "HSE06": 84}, "principal_values_MHz": {"r²SCAN": [108, 109, 109], "LAK": [79, 80, 81], "HSE06": [83, 83, 85]}}], "ESR_pattern's_standard_deviation_mT": {"whole": {"r²SCAN": 587.7, "LAK": 611.7, "HSE06": 646.7}, "without_the_nucleus_that_adds_most": {"r²SCAN": 28.8, "LAK": 22.9, "HSE06": 22.5}}, "run_times": ["r²SCAN single point with spin, and hyperfine couplings, in VASP (168 atoms): 1,939 s on 16 vCPUs (Intel Xeon).", "LAK single point with spin, and hyperfine couplings, in VASP (168 atoms): 2,914 s on 16 vCPUs (AMD EPYC).", "HSE06 single point with spin, and hyperfine couplings, in VASP (168 atoms): 4,274 s on 32 vCPUs (AMD EPYC)."]}